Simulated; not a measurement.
{"formula": "Sc2SiO4(CO3)", "space_group": "P-1", "property": "electric field gradients and quadrupole couplings", "method": {"name": "r²SCAN", "program": "dft", "known_error": "In our tests on 74 crystals, 83 quadrupole couplings of various elements lay typically 10% from the measured ones, and within 25% four times in five, though small ones can be far off."}, "notes": ["The gradients are for atoms at rest. Vzz is the tensor's principal value of largest size. A coupling is the size of eQVzz/h, for the isotope's tabulated quadrupole moment Q (Stone, IAEA, INDC(NDS)-0833, 2021). A site's number counts its element's sites in the structure's order.", "The remaining notes are on the crystal's structure and ground state.", "The gap in r²SCAN is typically 20 to 30% too narrow, by our tests."], "caution": "Some of these results are doubtful; see the notes after them.", "values": {"sites": {"Sc1": {"Vzz_1e21_V_per_m2": -3.48, "asymmetry": 0.72, "Vzz_axis": "at 16° to its shortest bond (to O)", "isotope": "45Sc", "quadrupole_coupling_size_MHz": 18.5, "highest_NQR_line_MHz": 3.75}, "Sc2": {"Vzz_1e21_V_per_m2": 4.58, "asymmetry": 0.42, "Vzz_axis": "at 66° to its shortest bond (to O)", "isotope": "45Sc", "quadrupole_coupling_size_MHz": 24.3, "highest_NQR_line_MHz": 5.12}, "Si": {"Vzz_1e21_V_per_m2": 1.78, "asymmetry": 0.64}, "C": {"Vzz_1e21_V_per_m2": 3.08, "asymmetry": 0.18}, "O1": {"Vzz_1e21_V_per_m2": 4.44, "asymmetry": 0.58, "isotope": "17O", "quadrupole_coupling_size_MHz": 2.75, "highest_NQR_line_MHz": 0.78}, "O2": {"Vzz_1e21_V_per_m2": 11.6, "asymmetry": 0.87, "isotope": "17O", "quadrupole_coupling_size_MHz": 7.19, "highest_NQR_line_MHz": 1.94}, "O3": {"Vzz_1e21_V_per_m2": 3.35, "asymmetry": 0.42, "isotope": "17O", "quadrupole_coupling_size_MHz": 2.07, "highest_NQR_line_MHz": 0.602}, "O4": {"Vzz_1e21_V_per_m2": 13.2, "asymmetry": 0.97, "isotope": "17O", "quadrupole_coupling_size_MHz": 8.18, "highest_NQR_line_MHz": 2.17}, "O5": {"Vzz_1e21_V_per_m2": -5.59, "asymmetry": 0.82, "isotope": "17O", "quadrupole_coupling_size_MHz": 3.46, "highest_NQR_line_MHz": 0.944}, "O6": {"Vzz_1e21_V_per_m2": 5.13, "asymmetry": 0.79, "isotope": "17O", "quadrupole_coupling_size_MHz": 3.18, "highest_NQR_line_MHz": 0.871}, "O7": {"Vzz_1e21_V_per_m2": 12.2, "asymmetry": 0.96, "isotope": "17O", "quadrupole_coupling_size_MHz": 7.53, "highest_NQR_line_MHz": 2.0}}}, "structure": {"cell": {"a": 6.194, "b": 6.33, "c": 6.38, "alpha": 94.26, "beta": 94.84, "gamma": 116.1}, "sites": [["Sc", "2i", 0.25, 0.3091, 0.0831], ["Sc", "2i", 0.2506, 0.8229, 0.3289], ["Si", "2i", 0.2321, 0.751, 0.8388], ["C", "2i", 0.3012, 0.2645, 0.5798], ["O", "2i", 0.0406, 0.4599, 0.2325], ["O", "2i", 0.1461, 0.2491, 0.7033], ["O", "2i", 0.1722, 0.913, 0.019], ["O", "2i", 0.2314, 0.1663, 0.3838], ["O", "2i", 0.358, 0.9003, 0.652], ["O", "2i", 0.4042, 0.6497, 0.9541], ["O", "2i", 0.4726, 0.6296, 0.3529]], "relaxed_in": "r²SCAN", "starting_structure": "a guess, made by putting other elements into another crystal's structure, and relaxing or resizing it with learned potentials"}, "ground_state": {"method": "r²SCAN", "program": "dft", "energy_above_hull_meV_per_atom": 4, "magnetic_order": "none"}, "notes_on_the_results": {"notes": ["Where the asymmetry is near 1, Vzz's sign and axis say little."]}, "run_times": {"this_property": ["r²SCAN single point with electric field gradients (22 atoms, 210 k-points): 12 s on 16 vCPUs (AMD EPYC)."]}}